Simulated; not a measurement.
{"formula": "CaLaFeTaO6", "space_group": "Pc", "property": "band gap", "method": {"name": "HSE06, without phonons or spin–orbit coupling, but for the values that name the coupling", "program": "dft", "known_error": "In our tests on 44 magnetic insulators of 3d metals, HSE06 missed the measured gap, mostly an edge of absorption, by 0.7 eV on average, and was usually too wide."}, "notes": ["Whether the gap is direct is judged in the zone of the magnetic cell, which is twice as large as the crystal's primitive cell and folds its bands.", "Excitations within a partly filled d shell can absorb light far below this gap.", "That is with the moments along c, and is only an estimate, since a magnet's band edges may be other states in the two methods.", "The remaining notes are on the crystal's structure and ground state.", "r²SCAN+U can choose the wrong magnetic order, or give one to a crystal that really has none."], "caution": "The crystal's structure or ground state is in some doubt; see the notes after the results.", "structure": {"cell": {"a": 5.588, "b": 5.774, "c": 9.545, "beta": 125.11}, "sites": [["Ca", "2a", 0, 0.1927, 0], ["La", "2a", 0.469, 0.3012, 0.4962], ["Fe", "2a", 0.2345, 0.2504, 0.7487], ["Ta", "2a", 0.7323, 0.2462, 0.2466], ["O", "2a", 0.0659, 0.0559, 0.2953], ["O", "2a", 0.3962, 0.4349, 0.1995], ["O", "2a", 0.4934, 0.0354, 0.6987], ["O", "2a", 0.5884, 0.2763, 0.0026], ["O", "2a", 0.8873, 0.2175, 0.4938], ["O", "2a", 0.9688, 0.4657, 0.7997]], "relaxed_in": "r²SCAN+U (U = 2.5 eV on Fe)", "starting_structure": "a calculated one from the Materials Project"}, "values": {"band_gap_eV": 3.06, "gap_type": "indirect", "least_direct_gap_eV": 3.18, "band_gap_with_spin_orbit_eV": 3.01, "sizes_of_the_largest_moments_within_atomic_spheres_μB": {"Fe": 3.46}}, "ground_state": {"method": "r²SCAN+U", "program": "dft", "energy_above_hull_meV_per_atom": 0, "band_gap_eV": 2.51, "band_gap_with_spin_orbit_eV": 2.47, "magnetic_order": "antiferromagnetic"}, "notes_on_the_results": {"notes": ["The gap with spin–orbit coupling is HSE06's, less the 0.05 eV that the coupling takes from the gap in r²SCAN+U on this structure.", "The remaining notes are on the crystal's structure and ground state.", "The lowest calculated mixture of competing phases rests on the fitted energy of Fe, with which that metal's compounds are usually off by 0.1 eV for each of its atoms, and seldom by over 0.3. Alloys and other metal-rich compounds of Fe are left out in r²SCAN+U, and one of them might lower the mixture."]}, "run_times": {"this_property": ["HSE06 single point with band energies (40 atoms, 18 k-points, bands at 7 k-points, spin-polarised): 2.7 min on 32 vCPUs (AMD EPYC)."]}}